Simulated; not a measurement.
{"series": "Guests put into the same voids of amorphous W₆₄B₂₀N₁₆, in which only the guest changes", "guest": "Ti", "host": "amorphous W₆₄B₂₀N₁₆", "what": "One extra Ti atom, put in turn into each cell's roomiest void and the roomiest that lies 4.5 Å or more from that, and the lowest way that was found out of the place in which it comes to rest. That can be the site of a host atom, which it has pushed away. These are single hops, often uphill or with neighbours moving too, and not a path across the film.", "method": "Plane-wave PAW DFT in our DFT code, in neutral cells at the host's own lattice, with a Gaussian smearing of 0.1 eV and no vibrational terms. r²SCAN relaxed the atoms to about 0.025 eV/Å, and ran climbing-image elastic bands to 0.06, at the one k-point (¼, ¼, ¼) and without the program's default test that a top has only one unstable direction. Its energies are single points with a search for lower electronic states, on a shifted 2×2×2 mesh, with a smooth cutoff centred on 510 eV, and are extrapolated to no smearing. PBEsol and RPBE have the same structures, scaled to the host's volume in that functional, with no relaxation or search of their own, so a very low barrier can come out negative. They start from r²SCAN's state, or for a foreign guest from V to Ni afresh, with a moment on it.", "search": "The learned potential PET-MAD-S 1.6 let the guest fall, up to six times, to any lower state that it found within 2 Å or behind a barrier under 0.3 eV. It then pulled it in up to 16 directions until it rested in a well 2 Å or more away, and relaxed up to six of those paths. r²SCAN ran up to four of the lowest. From r²SCAN's start, another learned potential then made bands to up to 32 points around the guest, and r²SCAN ran up to three of the lowest. Where r²SCAN met a lower start, both searches proposed again from there, for up to six rounds in all. r²SCAN's lowest band from the last start that moves the guest 1.8 Å or more is given, with any that ends in a well preferred. In 2 of the voids a like guest's result pointed to a much lower path or site, so its path, or its whole structure with this guest in its place, was tried too, with more rounds from any lower start. ", "definitions": "The solution energy is the cell's with the guest, less the host's and that of an atom of the guest's element. Where the host relaxed to a lower state once the guest was taken out, that state is the reference (host_settled_by_eV). The barrier is the path's top over its start, and the top over the element is the sum of those two. Any settling of the glass along the path counts in its top and end. Where the guest's resting place includes the chief moves of a still lower state, which the same cell reached once a guest was taken out in another run, that one is the reference (host_settled_in_another_run_by_eV). An element's reference is its crystal, relaxed in each functional: hexagonal close-packed Ti. A rate is (kT/h) exp(−barrier/kT), with that prefactor assumed, for a guest that is already at the start. It ignores the hop back, and so is no rate of diffusion. Neighbours lie within 0.45 Å of the sum of the two covalent radii. Charges and volumes are Bader's, and are null where the program warned of unstable basins at or beside the guest, and for Be, whose charges proved erratic. Moments are Hirshfeld's, and in a host that is otherwise no magnet a small one on the cell alone may be an artefact. atoms_near lists those within 3.6 Å of the guest, by their x, y and z from it in Å. band is at the one k-point, and gives each image's distance of the guest from its start in Å, and its energy in eV. Of the other bands, an unfinished one was usually stopped as too high, so its top is no saddle, and one to no well ends under 0.05 eV below its top. band's_warnings are the program's own codes. estimated_change_at_a_relaxed_volume_eV comes from the pressures and the bulk modulus, and isn't included in any value.", "lab_check": "This missed its check. It rests on three loose measurements of Cu's activation energy, with a mark of 25% on average. The last probably includes the energy of solution, and our mean top over the element is 58% under it. We found no value that we could use for amorphous Ta–N, Ta–Si–N, Ti–Si–N, W–N or a carbide. In 32 scored cases in metallic glasses the same barrier was on average 53% off, and too low in all. So these single hops' barriers and rates shouldn't be taken for those of long-range diffusion. No solution energy was checked.", "known_errors": "Sites differ, so in nitrides and carbides a case's mean solution energy has a standard error of about 0.24 eV (34% of its typical size), and its mean barrier one of 0.23 eV (18%). In other hosts those are 0.16 eV (26%) and 0.18 eV (16%). A missed path leaves a barrier too high, and a missed site leaves a solution energy too high and usually its barrier too low. A settling of the glass that no run exposed counts as binding, and leaves a solution energy too low. The later rounds of the search lowered the first round's top by over 0.1 eV in 161 of 791 voids. In 5% of hops the motion across the top is chiefly the host's, so the barrier of the guest's own step may differ. In 15 cases, a search twice as hard from another seed moved 90 solution energies by a mean of 0.24 eV (31% of their mean size): 22 down and 14 up by over 0.1 eV, and at worst by 2.0. It moved 88 barriers by a mean of 0.29 eV (22% of their mean size): 22 down and 24 up by over 0.1 eV, and at worst by 2.5. It moved those 15 cases' mean barriers by a mean of 0.16 eV (12% of their mean size). Going from the one k-point to the mesh moved 1309 barriers of voids and vacancies by a mean of 0.05 eV (5% of their mean size), and a 3×3×3 mesh then moved 16 voids' barriers by a mean of 0.02 eV (1% of their mean size). VASP's r²SCAN, on the same structures, differed from 23 barriers by a mean of 0.005 eV (0.5% of their mean size). The test of a top's order left 13 voids' barriers unchanged, 12 of them in metallic glasses. Three more, in trial cells of nitrides, gave no comparison, as the repeat found a lower start. No larger cell was tried.", "the_host": {"cells": "3 periodic cells with no surface, chosen from four or five for a low energy and no strong Bragg peak, though so small a cell can be partly ordered or demixed. Learned potentials quenched them from the melt (NEP89, under 1 GPa, at about 10 and 200 K/ps; PET-MAD-S 1.6 at about 400 K/ps), with springs to keep hot anions from pairing. The learned PET-MAD-S 1.6 annealed each briefly and kept whichever of 630 or more local disturbances, swaps of unlike atoms among them, lowered it, and r²SCAN relaxed it to about zero stress. Such a glass can still settle further, and a deposited film can be more porous, less pure or crystalline.", "atoms_in_a_cell": {"B": 22, "N": 18, "W": 70}, "in_r²SCAN_without_spin": {"density_g_cm3": 16.06, "one_cell's_rough_bulk_modulus_GPa": 290, "states_at_the_Fermi_level_per_eV_and_atom": 0.43, "mean_Bader_charges_e": {"B": -0.95, "N": -1.54, "W": 0.7}}}, "over_the_voids": {"solution_energy_eV": {"count": 6, "mean": {"r²SCAN": -1.21, "PBEsol": -1.31, "RPBE": -1.0}, "r²SCAN's_range": [-2.3, 0.02], "r²SCAN's_standard_error": 0.34, "methods'_agreement_beyond_0.05_eV": {"on_each_member's_sign": {"agree": 5, "disagree": 0, "too_close_to_tell": 1}, "on_each_pair's_order": {"agree": 14, "disagree": 0, "too_close_to_tell": 1}}}, "barrier_eV": {"count": 6, "mean": {"PBEsol": 2.42, "RPBE": 2.22}, "r²SCAN's_range": [3.57], "r²SCAN's_standard_error": 0.34, "methods'_agreement_beyond_0.05_eV": {"on_each_member's_sign": {"agree": 6, "disagree": 0}, "on_each_pair's_order": {"agree": 15, "disagree": 0}}}, "top_over_the_element_eV": {"count": 6, "mean": {"PBEsol": 1.11, "RPBE": 1.22}, "r²SCAN's_range": [2.09], "r²SCAN's_standard_error": 0.22, "methods'_agreement_beyond_0.05_eV": {"on_each_member's_sign": {"agree": 6, "disagree": 0}, "on_each_pair's_order": {"agree": 13, "disagree": 1, "too_close_to_tell": 1}}}}, "voids": [{"cell": 1, "doubts": ["Some of these results are doubtful; see the notes after them."], "solution_energy_eV": {"r²SCAN": -1.39, "PBEsol": -1.59, "RPBE": -1.12}, "barrier_eV": {"r²SCAN": 2.63, "PBEsol": 2.79, "RPBE": 2.49}, "top_over_the_element_eV": {"r²SCAN": 1.23, "PBEsol": 1.2, "RPBE": 1.37}, "end_over_start_eV": {"r²SCAN": 2.52, "PBEsol": 2.69, "RPBE": 2.4}, "log10_of_the_hop's_rate_per_s": {"100 °C": {"r²SCAN": -22.6, "PBEsol": -24.7, "RPBE": -20.8, "spread": 3.9}, "400 °C": {"r²SCAN": -6.5, "PBEsol": -7.7, "RPBE": -5.5, "spread": 2.2}}, "host_settled_by_eV": {"r²SCAN": 0.57}, "in_r²SCAN": {"start's_distance_from_the_void_Å": 0.6, "at_the_start": {"neighbours": {"N": {"count": 4, "shortest_Å": 2.07, "mean_Å": 2.16}, "W": {"count": 10, "shortest_Å": 2.57, "mean_Å": 2.87}}, "charge_e": 1.44, "volume_Å³": 8.4, "moment_μB": 0.0, "atoms_near": "N 0.73 -0.69 1.81; N -1.62 -1.22 0.51; N 0.82 1.86 0.51; N -1.99 0.78 -1.06; W -1.01 2.35 -0.15; W -0.53 -2.58 -0.57; W -0.54 0.82 -2.56; W 1.84 -1.97 0.70; W 2.14 0.81 1.65; W -2.60 0.43 1.03; W 1.89 1.69 -1.30; W 1.39 -1.22 -2.18; W -0.47 0.49 2.90; N -2.12 -2.05 -1.78; W -1.84 -1.97 2.36"}, "host_atoms_displaced_over_1_Å_at_the_start": {"B": 1, "N": 2}, "rise_in_the_cell's_pressure_on_insertion_GPa": 1.91, "estimated_change_at_a_relaxed_volume_eV": {"solution_energy": -0.1, "barrier": -0.1}, "at_the_top": {"neighbours": {"B": {"count": 1, "shortest_Å": 2.16, "mean_Å": 2.16}, "N": {"count": 2, "shortest_Å": 1.89, "mean_Å": 1.98}, "W": {"count": 8, "shortest_Å": 2.53, "mean_Å": 2.76}}, "charge_e": 1.34, "volume_Å³": 8.5, "moment_μB": 0.0}, "moving_most_across_the_top": "the guest", "at_the_end": {"neighbours": {"B": {"count": 1, "shortest_Å": 2.14, "mean_Å": 2.14}, "N": {"count": 2, "shortest_Å": 1.87, "mean_Å": 1.92}, "W": {"count": 8, "shortest_Å": 2.54, "mean_Å": 2.73}}, "charge_e": 1.34, "volume_Å³": 8.2, "moment_μB": 0.0}, "jump_Å": 2.54, "neighbours_left_behind": 7, "other_atoms_that_moved_over_1_Å": ["N 1.7", "W 1.2", "W 1.0"], "band": [[0.0, 0.0], [0.1, 0.04], [0.6, 1.77], [0.8, 1.62], [1.6, 2.24], [2.5, 2.43], [2.5, 2.25]], "band's_warnings": ["neb_end_point"], "other_bands'_tops_eV": ["3.28", "3.28", "3.54 (unfinished)", "3.56 (unfinished)", "4.29 (unfinished)"], "moved_with_spin": false, "rise_in_the_cell's_pressure_from_start_to_top_GPa": 1.09}, "notes_on_the_results": {"doubts": ["The host settled by 0.6 eV around this guest, so its cell is no longer quite the one that other guests met."]}}, {"cell": 1, "doubts": ["Some of these results are doubtful; see the notes after them."], "barrier_eV": {"PBEsol": 1.33, "RPBE": 1.26}, "end_over_start_eV": {"r²SCAN": -0.05, "PBEsol": 0.0, "RPBE": -0.09}, "log10_of_the_hop's_rate_per_s": {"100 °C": {"r²SCAN": -4.5, "PBEsol": -5.1, "RPBE": -4.2, "spread": 0.9}, "400 °C": {"r²SCAN": 3.5, "PBEsol": 3.2, "RPBE": 3.7, "spread": 0.5}}, "in_r²SCAN": {"start's_distance_from_the_void_Å": 0.5, "at_the_start": {"neighbours": {"B": {"count": 1, "shortest_Å": 2.27, "mean_Å": 2.27}, "N": {"count": 3, "shortest_Å": 1.94, "mean_Å": 2.05}, "W": {"count": 9, "shortest_Å": 2.56, "mean_Å": 2.86}}, "charge_e": 1.46, "volume_Å³": 8.3, "moment_μB": 0.0}, "host_atoms_displaced_over_1_Å_at_the_start": {"B": 1}, "rise_in_the_cell's_pressure_on_insertion_GPa": 2.92, "estimated_change_at_a_relaxed_volume_eV": {"solution_energy": -0.13, "barrier": -0.02}, "at_the_top": {"neighbours": {"B": {"count": 2, "shortest_Å": 2.31, "mean_Å": 2.36}, "N": {"count": 2, "shortest_Å": 2.01, "mean_Å": 2.15}, "W": {"count": 9, "shortest_Å": 2.62, "mean_Å": 2.95}}, "charge_e": 1.44, "volume_Å³": 8.9, "moment_μB": 0.0, "atoms_near": "N -1.13 -1.41 0.88; N -0.19 -0.98 -2.05; B 2.18 -0.62 0.43; B -0.44 2.29 -0.60; W 0.75 -2.06 1.44; W -0.61 1.99 1.61; W -0.05 1.11 -2.46; W 1.89 1.98 -0.07; W 1.59 -1.84 -1.42; W -2.49 1.37 -0.78; W -2.23 -0.14 2.05; N -3.13 -0.75 -1.10; W 2.06 1.25 2.43"}, "moving_most_across_the_top": "W, 2.6 Å from the guest", "at_the_end": {"neighbours": {"B": {"count": 1, "shortest_Å": 2.11, "mean_Å": 2.11}, "N": {"count": 2, "shortest_Å": 2.05, "mean_Å": 2.07}, "W": {"count": 11, "shortest_Å": 2.61, "mean_Å": 3.03}}, "charge_e": 1.47, "volume_Å³": 9.1, "moment_μB": 0.0}, "jump_Å": 2.47, "neighbours_left_behind": 7, "other_atoms_that_moved_over_1_Å": ["W 2.5"], "band": [[0.0, 0.0], [0.3, 0.69], [0.6, 0.51], [1.2, 1.19], [1.3, -0.51], [1.4, -0.33], [1.4, -0.54], [1.5, -0.42], [2.3, -0.22], [2.4, -0.03], [2.5, -0.23]], "band's_warnings": ["neb_end_point"], "other_bands'_tops_eV": ["1.48 (unfinished)", "2.27 (unfinished)", "2.39 (unfinished)", "2.82 (unfinished)", "3.61 (unfinished)"], "moved_with_spin": false, "rise_in_the_cell's_pressure_from_start_to_top_GPa": 0.17}, "notes_on_the_results": {"doubts": ["Between its ends the band dips 0.3 eV below both, so the barrier isn't that of leaving the lowest state on the way."]}}, {"cell": 2, "solution_energy_eV": {"r²SCAN": -2.3, "PBEsol": -2.13, "RPBE": -1.96}, "barrier_eV": {"r²SCAN": 3.57, "PBEsol": 3.24, "RPBE": 3.33}, "top_over_the_element_eV": {"PBEsol": 1.12, "RPBE": 1.37}, "end_over_start_eV": {"PBEsol": 2.59, "RPBE": 2.62}, "log10_of_the_hop's_rate_per_s": {"100 °C": {"r²SCAN": -35.3, "PBEsol": -30.9, "RPBE": -32.1, "spread": 4.4}, "400 °C": {"r²SCAN": -13.5, "PBEsol": -11.1, "RPBE": -11.8, "spread": 2.4}}, "host_settled_in_another_run_by_eV": {"r²SCAN": 0.15}, "in_r²SCAN": {"start's_distance_from_the_void_Å": 1.1, "at_the_start": {"neighbours": {"B": {"count": 1, "shortest_Å": 2.8, "mean_Å": 2.8}, "N": {"count": 3, "shortest_Å": 2.03, "mean_Å": 2.07}, "W": {"count": 11, "shortest_Å": 2.71, "mean_Å": 3.1}}, "charge_e": 1.59, "volume_Å³": 9.4, "moment_μB": 0.0}, "host_atoms_displaced_over_1_Å_at_the_start": {"B": 1, "N": 1, "W": 1}, "rise_in_the_cell's_pressure_on_insertion_GPa": 2.94, "estimated_change_at_a_relaxed_volume_eV": {"solution_energy": -0.11, "barrier": 0.03}, "at_the_top": {"neighbours": {"B": {"count": 1, "shortest_Å": 2.46, "mean_Å": 2.46}, "N": {"count": 2, "shortest_Å": 2.1, "mean_Å": 2.14}, "W": {"count": 9, "shortest_Å": 2.54, "mean_Å": 2.87}}, "charge_e": 1.32, "volume_Å³": 9.1, "moment_μB": 0.0}, "moving_most_across_the_top": "N, 2.8 Å from the guest", "at_the_end": {"neighbours": {"B": {"count": 1, "shortest_Å": 2.44, "mean_Å": 2.44}, "N": {"count": 3, "shortest_Å": 2.09, "mean_Å": 2.14}, "W": {"count": 10, "shortest_Å": 2.53, "mean_Å": 2.97}}, "charge_e": 1.44, "volume_Å³": 8.9, "moment_μB": 0.0}, "jump_Å": 2.65, "neighbours_left_behind": 9, "other_atoms_that_moved_over_1_Å": ["W 1.8", "N 1.5", "N 1.4", "B 1.2", "W 1.2"], "band": [[0.0, 0.0], [0.0, 0.37], [0.0, 0.51], [0.7, 0.93], [1.2, 1.72], [1.5, 2.64], [1.8, 3.03], [2.0, 3.4], [2.3, 3.14], [2.8, 2.83], [2.6, 2.63]], "other_bands'_tops_eV": ["3.79 (unfinished)", "5.34 (unfinished)", "6.76 (unfinished)", "6.77 (unfinished)"], "proposed_paths_that_gave_no_band": 1, "moved_with_spin": false, "rise_in_the_cell's_pressure_from_start_to_top_GPa": -0.37}}, {"cell": 2, "took_the_site_of_a_host_atom": "B", "solution_energy_eV": {"r²SCAN": 0.02, "PBEsol": -0.16, "RPBE": 0.04}, "barrier_eV": {"r²SCAN": 2.06, "PBEsol": 2.08, "RPBE": 1.96}, "top_over_the_element_eV": {"r²SCAN": 2.09, "PBEsol": 1.92, "RPBE": 2.01}, "end_over_start_eV": {"r²SCAN": 1.41, "PBEsol": 1.35, "RPBE": 1.31}, "log10_of_the_hop's_rate_per_s": {"100 °C": {"r²SCAN": -15.0, "PBEsol": -15.2, "RPBE": -13.6, "spread": 1.6}, "400 °C": {"r²SCAN": -2.3, "PBEsol": -2.4, "RPBE": -1.6, "spread": 0.8}}, "in_r²SCAN": {"start's_distance_from_the_void_Å": 1.2, "at_the_start": {"neighbours": {"B": {"count": 2, "shortest_Å": 2.46, "mean_Å": 2.47}, "N": {"count": 1, "shortest_Å": 2.25, "mean_Å": 2.25}, "W": {"count": 11, "shortest_Å": 2.54, "mean_Å": 2.89}}, "charge_e": 1.31, "volume_Å³": 9.1, "moment_μB": 0.0}, "host_atoms_displaced_over_1_Å_at_the_start": {"B": 1}, "rise_in_the_cell's_pressure_on_insertion_GPa": 2.58, "estimated_change_at_a_relaxed_volume_eV": {"solution_energy": -0.11, "barrier": -0.09}, "at_the_top": {"neighbours": {"B": {"count": 1, "shortest_Å": 2.47, "mean_Å": 2.47}, "N": {"count": 1, "shortest_Å": 2.21, "mean_Å": 2.21}, "W": {"count": 11, "shortest_Å": 2.51, "mean_Å": 2.95}}, "charge_e": 1.23, "volume_Å³": 9.8, "moment_μB": 0.0, "atoms_near": "N -1.58 1.53 0.28; B 1.05 -1.87 1.23; W -2.46 -0.31 -0.43; W 2.18 0.13 1.32; W 2.01 0.65 -1.67; W -0.16 -0.71 2.61; W -0.76 -2.70 0.06; W -0.06 2.83 -0.32; B 2.19 2.08 0.11; W 0.43 2.04 2.27; W 2.48 -1.83 -0.54; W -0.24 1.45 -2.86; W -2.29 0.76 2.22; B -2.19 0.60 -2.43"}, "moving_most_across_the_top": "N, 5.0 Å from the guest", "at_the_end": {"neighbours": {"B": {"count": 1, "shortest_Å": 2.3, "mean_Å": 2.3}, "W": {"count": 10, "shortest_Å": 2.58, "mean_Å": 2.94}}, "charge_e": 1.19, "volume_Å³": 10.3, "moment_μB": 0.0}, "jump_Å": 2.2, "neighbours_left_behind": 8, "other_atoms_that_moved_over_1_Å": ["W 1.9", "W 1.1"], "band": [[0.0, 0.0], [0.1, 0.36], [0.3, 0.53], [0.2, 2.02], [0.8, 1.94], [1.9, 1.87], [2.2, 1.37]], "other_bands'_tops_eV": ["2.96 (unfinished)", "4.06 (unfinished)", "4.59 (unfinished)"], "proposed_paths_that_gave_no_band": 1, "moved_with_spin": false, "rise_in_the_cell's_pressure_from_start_to_top_GPa": 0.95}}, {"cell": 3, "solution_energy_eV": {"r²SCAN": -1.94, "PBEsol": -2.15, "RPBE": -1.67}, "barrier_eV": {"PBEsol": 3.05, "RPBE": 2.71}, "top_over_the_element_eV": {"PBEsol": 0.91, "RPBE": 1.04}, "end_over_start_eV": {"PBEsol": 2.49, "RPBE": 2.19}, "log10_of_the_hop's_rate_per_s": {"100 °C": {"r²SCAN": -27.8, "PBEsol": -28.4, "RPBE": -23.7, "spread": 4.7}, "400 °C": {"r²SCAN": -9.4, "PBEsol": -9.7, "RPBE": -7.1, "spread": 2.6}}, "host_settled_by_eV": {"r²SCAN": 0.01}, "in_r²SCAN": {"start's_distance_from_the_void_Å": 0.2, "at_the_start": {"neighbours": {"B": {"count": 1, "shortest_Å": 2.23, "mean_Å": 2.23}, "N": {"count": 4, "shortest_Å": 2.05, "mean_Å": 2.08}, "W": {"count": 10, "shortest_Å": 2.71, "mean_Å": 2.95}}, "charge_e": 1.58, "volume_Å³": 8.1, "moment_μB": 0.0}, "host_atoms_displaced_over_1_Å_at_the_start": {"B": 1}, "rise_in_the_cell's_pressure_on_insertion_GPa": 1.6, "estimated_change_at_a_relaxed_volume_eV": {"solution_energy": -0.03, "barrier": -0.12}, "at_the_top": {"neighbours": {"B": {"count": 2, "shortest_Å": 2.39, "mean_Å": 2.56}, "N": {"count": 2, "shortest_Å": 2.01, "mean_Å": 2.02}, "W": {"count": 9, "shortest_Å": 2.5, "mean_Å": 2.98}}, "charge_e": 1.45, "volume_Å³": 9.3, "moment_μB": 0.0, "atoms_near": "N -0.81 -1.69 -0.75; N 0.57 0.74 -1.80; B 0.38 0.31 2.34; W -1.39 -1.19 1.70; W 2.41 0.73 -0.46; B -2.63 0.34 0.62; W -1.11 1.88 1.65; W 0.17 2.61 -0.92; W 0.48 -1.22 -2.52; W 1.53 2.30 1.62; W 0.47 -3.21 -0.43; W -2.76 -1.47 -1.13; N -1.57 2.40 -1.99; B -1.00 0.50 3.42"}, "moving_most_across_the_top": "the guest", "at_the_end": {"neighbours": {"B": {"count": 1, "shortest_Å": 2.26, "mean_Å": 2.26}, "N": {"count": 2, "shortest_Å": 2.09, "mean_Å": 2.13}, "W": {"count": 10, "shortest_Å": 2.42, "mean_Å": 2.95}}, "charge_e": 1.37, "volume_Å³": 9.2, "moment_μB": 0.0}, "jump_Å": 2.53, "neighbours_left_behind": 8, "other_atoms_that_moved_over_1_Å": ["W 1.6", "W 1.2"], "band": [[0.0, 0.0], [0.0, 0.16], [0.1, 1.05], [0.8, 2.78], [1.3, 2.97], [1.8, 3.04], [2.3, 2.85], [2.5, 2.72]], "other_bands'_tops_eV": ["3.04", "2.92 (to no well)", "2.92 (to no well)", "3.03 (unfinished)", "3.63 (unfinished)", "3.71 (unfinished)"], "moved_with_spin": false, "rise_in_the_cell's_pressure_from_start_to_top_GPa": 1.68}}, {"cell": 3, "solution_energy_eV": {"r²SCAN": -0.87, "PBEsol": -1.01, "RPBE": -0.67}, "barrier_eV": {"r²SCAN": 1.76, "PBEsol": 2.0, "RPBE": 1.53}, "top_over_the_element_eV": {"r²SCAN": 0.89, "PBEsol": 0.99, "RPBE": 0.87}, "end_over_start_eV": {"r²SCAN": 1.1, "PBEsol": 1.56, "RPBE": 0.89}, "log10_of_the_hop's_rate_per_s": {"100 °C": {"r²SCAN": -10.8, "PBEsol": -14.1, "RPBE": -7.8, "spread": 6.3}, "400 °C": {"r²SCAN": 0.0, "PBEsol": -1.8, "RPBE": 1.7, "spread": 3.5}}, "in_r²SCAN": {"start's_distance_from_the_void_Å": 0.3, "at_the_start": {"neighbours": {"B": {"count": 2, "shortest_Å": 2.22, "mean_Å": 2.32}, "N": {"count": 3, "shortest_Å": 1.92, "mean_Å": 1.99}, "W": {"count": 9, "shortest_Å": 2.61, "mean_Å": 2.86}}, "charge_e": 1.49, "volume_Å³": 7.7, "moment_μB": 0.0}, "host_atoms_displaced_over_1_Å_at_the_start": {}, "rise_in_the_cell's_pressure_on_insertion_GPa": 2.42, "estimated_change_at_a_relaxed_volume_eV": {"solution_energy": -0.08, "barrier": -0.12}, "at_the_top": {"neighbours": {"B": {"count": 1, "shortest_Å": 2.48, "mean_Å": 2.48}, "N": {"count": 4, "shortest_Å": 1.85, "mean_Å": 2.14}, "W": {"count": 12, "shortest_Å": 2.52, "mean_Å": 3.21}}, "charge_e": 1.65, "volume_Å³": 8.8, "moment_μB": 0.0}, "moving_most_across_the_top": "the guest", "at_the_end": {"neighbours": {"B": {"count": 1, "shortest_Å": 2.3, "mean_Å": 2.3}, "N": {"count": 3, "shortest_Å": 1.85, "mean_Å": 1.94}, "W": {"count": 8, "shortest_Å": 2.74, "mean_Å": 3.07}}, "charge_e": 1.69, "volume_Å³": 8.8, "moment_μB": 0.0}, "jump_Å": 2.06, "neighbours_left_behind": 7, "other_atoms_that_moved_over_1_Å": ["N 1.9", "W 1.9", "W 1.1"], "band": [[0.0, 0.0], [0.2, 0.62], [0.5, 1.25], [0.7, 1.44], [1.4, 1.92], [1.8, 1.53], [2.1, 1.27]], "other_bands'_tops_eV": ["3.04", "3.45 (unfinished)", "3.78 (unfinished)", "4.61 (unfinished)"], "moved_with_spin": false, "rise_in_the_cell's_pressure_from_start_to_top_GPa": 1.34}}], "run_times": ["a search for paths on the learned potential PET-MAD-S 1.6 (111 atoms): 3,014 s on 16 vCPUs (AMD EPYC).", "r²SCAN relaxations and elastic bands in our DFT code, for a guest in a void, 19 runs (111 atoms): 38 to 133 s each on one H100.", "searches for saddles and their ends with a learned potential, and not DFT, 8 runs (111 atoms): 35 to 107 s each on one shared H100.", "searches for lower electronic states, and single points in r²SCAN, PBEsol and RPBE, in our DFT code, 8 runs (110 to 111 atoms): 29 to 126 s each on one H100.", "a search for paths on the learned potential PET-MAD-S 1.6, 3 runs (111 atoms): 1,167 to 3,225 s each on 4 vCPUs (AMD EPYC, Intel Xeon).", "r²SCAN relaxation of an element's crystal in our DFT code (2 atoms): 12 s on 8 vCPUs (AMD EPYC).", "PBEsol relaxation of an element's crystal in our DFT code (2 atoms): 8 s on 8 vCPUs (AMD EPYC).", "RPBE relaxation of an element's crystal in our DFT code (2 atoms): 8 s on 8 vCPUs (AMD EPYC).", "searches for lower electronic states, and single points in r²SCAN, PBEsol and RPBE, in our DFT code, 3 runs (110 atoms): 34 to 39 s each on one H200."]}